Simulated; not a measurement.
{"formula": "Rb5Li6B11O22", "space_group": "C2", "property": "relaxed structure and ground state", "method": {"name": "B3LYP", "program": "dft", "in_general": "The crystal is relaxed with density functional theory in a plane-wave PAW code, using B3LYP, a hybrid functional that was fitted to molecules, with a fifth of exact exchange, with spin. DFT starts from a learned potential's guess (PET-MAD or PET-OMat) where that lies near the starting structure, and from the starting structure too where the guess goes far. A few collinear magnetic orders are tried wherever a moment survives, and the relaxation keeps the starting symmetry unless such an order lowers it. All this is at 0 K, for perfectly ordered crystals, without zero-point energy, spin–orbit coupling, a Hubbard U or long-range dispersion forces. Here r²SCAN relaxes each crystal first and searches its magnetic orders. B3LYP then relaxes it again on a coarser k-mesh, and its energy is corrected to the usual mesh by the change that r²SCAN shows between the two. In HSE06, where we tested it, that leaves an error of about 2 meV per atom in an insulator, and up to 20 in a metal. Where both functionals give a crystal no moments and a gap of over 0.15 eV, and r²SCAN shows that the coarser mesh displaces its structure, that is corrected in the same way."}, "structure": {"cell": {"a": 11.814, "b": 7.133, "c": 14.028, "beta": 108.06}, "sites": [["Rb", "2a", 0, 0, 0], ["Rb", "4c", 0.1782, 0.1417, 0.7858], ["Rb", "4c", 0.1977, 0.3394, 0.4125], ["Li", "4c", 0.0853, 0.5126, 0.5918], ["Li", "4c", 0.2107, 0.3077, 0.0496], ["Li", "4c", 0.2284, 0.6681, 0.7645], ["B", "2b", 0, 0.1326, 0.5], ["B", "4c", 0.0058, 0.8376, 0.4106], ["B", "4c", 0.0148, 0.7034, 0.7628], ["B", "4c", 0.049, 0.4125, 0.1636], ["B", "4c", 0.1462, 0.5522, 0.9243], ["B", "4c", 0.1529, 0.8998, 0.3195], ["O", "2b", 0, 0.3212, 0.5], ["O", "2b", 0, 0.7328, 0.5], ["O", "4c", 0.0442, 0.0292, 0.5885], ["O", "4c", 0.0521, 0.5242, 0.2448], ["O", "4c", 0.062, 0.4082, 0.9142], ["O", "4c", 0.0621, 0.7305, 0.6788], ["O", "4c", 0.0646, 0.8558, 0.2298], ["O", "4c", 0.1215, 0.6964, 0.8545], ["O", "4c", 0.1296, 0.8592, 0.4085], ["O", "4c", 0.1412, 0.3114, 0.158], ["O", "4c", 0.2435, 0.4771, 0.6794], ["O", "4c", 0.2514, 0.0493, 0.0018]], "relaxed_in": "B3LYP", "starting_structure": "a measured one from the Crystallography Open Database", "before_relaxation": {"space_group": "C2", "cell": {"a": 11.625, "b": 7.101, "c": 13.744, "beta": 106.87}, "sites": [["Rb", "2a", 0, 0, 0], ["Rb", "4c", 0.1758, 0.1466, 0.7871], ["Rb", "4c", 0.2034, 0.3501, 0.4114], ["Li", "4c", 0.0799, 0.5226, 0.5963], ["Li", "4c", 0.2077, 0.3151, 0.0458], ["Li", "4c", 0.2266, 0.6755, 0.7673], ["B", "2b", 0, 0.1541, 0.5], ["B", "4c", 0.0058, 0.8561, 0.4099], ["B", "4c", 0.0134, 0.7168, 0.7655], ["B", "4c", 0.048, 0.4195, 0.1646], ["B", "4c", 0.1471, 0.5635, 0.9269], ["B", "4c", 0.1573, 0.9113, 0.3168], ["O", "2b", 0, 0.3392, 0.5], ["O", "2b", 0, 0.7504, 0.5], ["O", "4c", 0.0457, 0.0479, 0.5894], ["O", "4c", 0.0498, 0.5354, 0.2453], ["O", "4c", 0.0629, 0.416, 0.9139], ["O", "4c", 0.0642, 0.7543, 0.6813], ["O", "4c", 0.0698, 0.8657, 0.225], ["O", "4c", 0.1184, 0.7156, 0.8587], ["O", "4c", 0.1306, 0.8768, 0.4061], ["O", "4c", 0.14, 0.3174, 0.1591], ["O", "4c", 0.2362, 0.4804, 0.6836], ["O", "4c", 0.2495, 0.0596, 0.0011]]}}, "values": {"volume_Å3_per_atom": 12.77, "density_g_per_cm3": 2.78, "formation_energy_eV_per_atom": -2.566, "band_gap_eV": 6.21, "least_direct_gap_eV": 6.39, "magnetic_order": "none"}, "measured": ["Measured at 153 K: a = 11.625 Å, b = 7.101 Å, c = 13.744 Å and β = 106.87° (Yang et al., Crystal Growth & Design, 2011; COD 4500907). The relaxed volume is 3.5% larger. In the measured cell, the relaxed fractional coordinates put every atom within 0.13 Å of its measured place."], "notes_on_the_results": {"notes": ["Relaxed Rb₅Li₆B₁₁O₂₂: space group C2, 44 atoms in the primitive cell, 12.77 Å³ per atom, 2.78 g/cm³", "Neighbours: Rb1 has 10 O at 2.98 to 3.57 Å and 2 Li at 3.23 Å. Rb2 has 10 O at 2.85 to 3.47 Å and 2 Li at 3.29 and 3.46 Å [1 more O at 3.78 Å]. Rb3 has 10 O at 2.70 to 3.61 Å and 1 Li at 3.12 Å [2 more O at 3.74 to 3.79 Å]. Li1 has 4 O at 1.91 to 2.08 Å [LiO₄, with angles of 71 to 143°]. Li2 has 5 O at 1.94 to 2.27 Å. Li3 has 4 O at 1.86 to 2.05 Å [LiO₄, with angles of 71 to 134°]. B1, B4, B5 and B6 have 3 O at 1.33 to 1.42 Å. B2 and B3 have 4 O at 1.46 to 1.50 Å. O1, O10, O11 and O12 have 1 B at 1.33 to 1.35 Å, 2 Li at 1.86 to 2.07 Å and 2 Rb at 2.96 to 3.22 Å. O2 and O6 have 2 B at 1.47 to 1.48 Å (119 to 121° apart) and 2 Li at 2.01 to 2.08 Å. O3, O4 and O9 have 2 B at 1.38 to 1.49 Å (117 to 124° apart) and 2 Rb (1 at 2.70 to 2.85 and 1 at 3.34 to 3.51 Å). O5 has 2 B at 1.41 and 1.42 Å (121° apart), 1 Li at 2.27 Å and 2 Rb at 3.21 and 3.32 Å. O7 has 2 B at 1.40 and 1.46 Å (115° apart) and 3 Rb (1 at 3.24 and 2 at 3.47 Å). O8 has 2 B at 1.39 and 1.50 Å (125° apart), 2 Li at 2.05 and 2.17 Å and 2 Rb at 3.44 and 3.57 Å. The shortest Li–B distance is 2.42 Å, Li–Li 2.67 Å and Rb–B 3.30 Å.", "Formation energy: −2.566 eV per atom, from bcc Rb (space group Im-3m), bcc Li (space group Im-3m), α-rhombohedral B (space group R-3m) and O₂ molecules.", "Magnetism: no moments.", "r²SCAN had relaxed the crystal to 12.37 Å³ per atom.", "Band gap (B3LYP): 6.21 eV, indirect, from a point near k = (0, 0.67, 0) to Γ. The least direct gap is 6.39 eV, at Γ. On this structure r²SCAN's gap is 4.83 eV, and its least direct gap is 5.00 eV. Here k is in the reciprocal axes of the conventional cell."]}, "run_times": {"this_calculation": ["The learned potential PET-MAD, first guess at the structure, which DFT may not use (44 atoms): 37 s on 4 vCPUs (Intel Xeon).", "r²SCAN single point, 3 runs (44 atoms): from 21 s to 28 s (both of those: 72 k-points) on 16 vCPUs, summing to 74 s.", "r²SCAN single point (44 atoms, 9 k-points): 19 s on 4 vCPUs (Intel Xeon).", "r²SCAN relaxation (44 atoms, 24 k-points, 7 steps): 32 s on 16 vCPUs (Intel Xeon).", "B3LYP relaxation (44 atoms, 9 k-points, 7 steps): 75 s on 16 vCPUs (AMD EPYC).", "r²SCAN single point with band energies, 2 runs (44 atoms, 24 k-points): 20 s (bands at 15 k-points) and 23 s (bands at 53 k-points) on 16 vCPUs (AMD EPYC).", "B3LYP single point with band energies (44 atoms, 15 k-points, bands at 1 k-point): 2.1 min on 16 vCPUs (Intel Xeon).", "Together these used 97 vCPU-minutes."]}}